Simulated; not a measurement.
{"formula": "TiSn(PO4)2", "space_group": "P2_1/m", "property": "refractive index and optical absorption", "method": {"name": "r²SCAN+rVV10 by independent particles, moved to HSE06's gap, without excitons, local fields, phonons or spin–orbit coupling", "program": "dft", "known_error": "In our tests on 54 crystals with direct gaps over 1.2 eV, it missed the refractive index measured below the gap by 3% on average, while Abbe numbers were about a quarter too high, and absorption near the edge was often only half the measured."}, "notes": ["The onsets share the error of HSE06's gap. In our tests on 25 oxides of early transition metals to which it gave 2 to 4 eV, HSE06 missed the measured gap, mostly an edge of absorption, by 0.4 eV on average, and was usually too wide.", "Coordinates of k are in the reciprocal axes of the conventional cell.", "The remaining notes are on the crystal's structure and ground state.", "The gap in r²SCAN+rVV10 is typically 20 to 30% too narrow, by our tests."], "caution": "The crystal's structure or ground state is in some doubt; see the notes after the results.", "structure": {"cell": {"a": 4.938, "b": 6.234, "c": 10.35, "beta": 99.55}, "sites": [["Ti", "2e", 0.1577, 0.25, 0.2037], ["Sn", "2e", 0.2803, 0.25, 0.6764], ["P", "2e", 0.7972, 0.25, 0.38], ["P", "2e", 0.8794, 0.25, 0.8985], ["O", "2e", 0.1673, 0.25, 0.8654], ["O", "2e", 0.4865, 0.25, 0.331], ["O", "2e", 0.8607, 0.25, 0.5253], ["O", "2e", 0.901, 0.25, 0.05], ["O", "4f", 0.0642, 0.5674, 0.6899], ["O", "4f", 0.281, 0.5451, 0.1549]], "relaxed_in": "r²SCAN+rVV10", "starting_structure": "a calculated one from the Materials Project"}, "values": {"refractive_index_at_long_wavelengths": 1.99, "electronic_permittivity": 3.94, "refractive_index_at_589_nm": 2.09, "refractive_index_at_589_nm_by_polarisation": {"at 38° from a": 1.98, "at 47° from c": 2.11, "along b": 2.16}, "birefringence_at_long_wavelengths": 0.13, "birefringence_at_589_nm": 0.179, "abbe_number": 10, "onset_of_direct_absorption_at_1_per_μm_eV": 3.09, "onset_above_band_gap_eV": 0.07, "onset_of_direct_absorption_at_10_per_μm_eV": 3.15, "direct_absorption_at_589_nm_per_μm": 0, "efficiency_of_an_ideal_solar_cell_0.5_μm_thick_by_direct_absorption_percent": 3.5}, "ground_state": {"method": "r²SCAN+rVV10", "program": "dft", "energy_above_hull_meV_per_atom": 68, "magnetic_order": "none"}, "notes_on_the_results": {"notes": ["Every transition is moved up by 0.85 eV, which makes the least direct gap 3.09 eV, as in HSE06. The band gap in HSE06 is 3.02 eV, and without phonons nothing is absorbed between the two.", "The transition across r²SCAN+rVV10's least direct gap, at a point near k = (0.5, 0.42, 0), is weak: its Kane energy 2|p|²/m is 0.36 eV, as a mean over polarisations. That is summed over the 2 transitions within about 0.03 eV of the lowest. No transition at that point up to 3.0 eV higher has a mean Kane energy of 1 eV. But absorption is strong just above that gap, so the transition across the least direct gap doesn't describe the edge.", "The polarisations' onsets lie close together: their spread, from where one reaches 1 per μm to where all do, is 0.06 eV.", "Up to 10 eV, the mean ε₂, smoothed by 0.1 eV, has 5 peaks, of which the lowest in energy and the most prominent are 3.2 at 3.4 eV, 3.9 at 4.7 eV, 3.6 at 6.5 eV and 4.8 at 7.2 eV.", "Sunlight (AM1.5G) offers 1.8 mA/cm² above the band gap of 3.02 eV, of which a film 500 nm thick on a mirror, with no reflection at its front, absorbs 1.4 by direct transitions. With only the radiative loss of a perfect absorber with that gap, a film's efficiency would be 3.5%.", "The remaining notes are on the crystal's structure and ground state.", "The crystal's relaxation moved far from the starting structure.", "The crystal's strongest bonds, judged by their lengths, formed layers before its relaxation, and now form a three-dimensional network."]}, "run_times": {"this_property": ["HSE06 single point with band energies (24 atoms, 30 k-points, bands at 8 k-points): 19 s on 16 vCPUs (AMD EPYC).", "r²SCAN+rVV10 single point with independent-particle optics (24 atoms, 60 k-points, 30-point k-mesh for the optics, 163 bands, k·p interpolation between the k-points): 21 s on 16 vCPUs (AMD EPYC).", "r²SCAN+rVV10 single point with independent-particle optics (24 atoms, 60 k-points, 1 k-point for the optics, 44 empty bands): 18 s on 16 vCPUs (AMD EPYC).", "Together these used 15 vCPU-minutes."]}}